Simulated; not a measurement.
{"formula": "Ta12MoO33", "space_group": "C2", "property": "Raman spectrum", "method": {"name": "harmonic modes at Γ, from force constants, Born charges and Raman tensors by perturbation theory in r²SCAN, with Placzek's formula for a powder's areas at 532 nm and 300 K, off resonance", "program": "The DFT code, with our own scripts for the modes, their symmetries and their areas", "known_error": "In our tests on 40 insulators, half of 110 measured Raman lines were met within 1.4%, and nine in ten within 7%; the line of largest area was the one that is measured strongest in 8 of 10 crystals (whose spectra we took from memory), and no efficiency was set against a measured one."}, "notes": ["Strongest means of largest area. Widths aren't calculated, and a narrow line may stand taller.", "Only a few kinds of bond are examined in naming a mode's motion, so it may also stretch others.", "Polar modes are given at their transverse frequencies, with only the Raman area that is scattered within about 15 cm⁻¹ of those. Their longitudinal and oblique waves scatter at other frequencies, and are left out of the lines, the total and the shares.", "Stability away from Γ wasn't calculated.", "The values leave out spin–orbit coupling.", "The remaining notes are on the crystal's structure and ground state.", "The gap in r²SCAN is typically 20 to 30% too narrow, by our tests."], "caution": "Some of these results are doubtful; see the notes after them.", "structure": {"cell": {"a": 22.381, "b": 3.821, "c": 17.799, "beta": 123.43}, "sites": [["Ta", "4c", 0.035, 0.0015, 0.2862], ["Ta", "4c", 0.0831, 0, 0.6192], ["Ta", "4c", 0.1305, 0.504, 0.2322], ["Ta", "4c", 0.1337, 0.9953, 0.955], ["Ta", "4c", 0.2016, 0.0007, 0.5263], ["Ta", "4c", 0.2474, 0.4982, 0.1372], ["Mo", "2a", 0, 0.2481, 0], ["O", "2b", 0, -0.0002, 0.5], ["O", "4c", 0.0241, 0.0008, 0.6738], ["O", "4c", 0.0337, 0.5005, 0.0982], ["O", "4c", 0.049, -0.0001, 0.8442], ["O", "4c", 0.0504, 0.5015, 0.2696], ["O", "4c", 0.0719, 0.999, 0.0135], ["O", "4c", 0.0898, 0.5, 0.6311], ["O", "4c", 0.1058, 0.002, 0.2307], ["O", "4c", 0.1225, 0.0011, 0.4029], ["O", "4c", 0.1472, 0.0004, 0.5739], ["O", "4c", 0.1492, 0.4976, 0.9905], ["O", "4c", 0.1751, -0.0009, 0.7498], ["O", "4c", 0.1786, 0.4992, 0.1748], ["O", "4c", 0.1969, -0.0015, 0.9183], ["O", "4c", 0.2074, 0.501, 0.3491], ["O", "4c", 0.2218, 0.5008, 0.5189], ["O", "4c", 0.2233, -0.0019, 0.1013]], "relaxed_in": "r²SCAN", "starting_structure": "a calculated one from the Materials Project"}, "values": {"lines_allowed_by_symmetry": 135, "strongest_line_cm-1": 927, "strongest_line_percent_of_area": 11, "strongest_line_efficiency_1e-9_per_cm_per_sr": 190, "total_efficiency_1e-9_per_cm_per_sr": 1700, "lines": [{"frequency_cm-1": 36, "symmetry": "A", "area_percent_of_strongest": null, "kinetic_energy_and_motion": "Ta 89%"}, {"frequency_cm-1": 42, "symmetry": "B", "area_percent_of_strongest": null, "kinetic_energy_and_motion": "Ta 95%"}, {"frequency_cm-1": 52, "symmetry": "A", "area_percent_of_strongest": "<1", "kinetic_energy_and_motion": "Ta 88%"}, {"frequency_cm-1": 56, "symmetry": "B", "area_percent_of_strongest": "<1", "kinetic_energy_and_motion": "Ta 90%"}, {"frequency_cm-1": 62, "symmetry": "B", "area_percent_of_strongest": 4, "kinetic_energy_and_motion": "Ta 91%"}, {"frequency_cm-1": 63, "symmetry": "A", "area_percent_of_strongest": 5, "kinetic_energy_and_motion": "Ta 92%"}, {"frequency_cm-1": 67, "symmetry": "A", "area_percent_of_strongest": 1, "kinetic_energy_and_motion": "Ta 93%"}, {"frequency_cm-1": 69, "symmetry": "B", "area_percent_of_strongest": "<1", "kinetic_energy_and_motion": "Ta 79%, O 16%"}, {"frequency_cm-1": 72, "symmetry": "A", "area_percent_of_strongest": 22, "kinetic_energy_and_motion": "Ta 89%"}, {"frequency_cm-1": 73, "symmetry": "B", "area_percent_of_strongest": "<1", "kinetic_energy_and_motion": "Ta 87%"}, {"frequency_cm-1": 96, "symmetry": "A", "area_percent_of_strongest": "<1", "kinetic_energy_and_motion": "Ta 56%, Mo 25%, O 19%"}, {"frequency_cm-1": 99, "symmetry": "A", "area_percent_of_strongest": 2, "kinetic_energy_and_motion": "Ta 89%"}, {"frequency_cm-1": 99, "symmetry": "B", "area_percent_of_strongest": 3, "kinetic_energy_and_motion": "Ta 73%, O 26%"}, {"frequency_cm-1": 100, "symmetry": "B", "area_percent_of_strongest": 2, "kinetic_energy_and_motion": "O 71%, Ta 29%"}, {"frequency_cm-1": 105, "symmetry": "B", "area_percent_of_strongest": 32, "kinetic_energy_and_motion": "Ta 94%"}, {"frequency_cm-1": 107, "symmetry": "A", "area_percent_of_strongest": 11, "kinetic_energy_and_motion": "Ta 84%"}, {"frequency_cm-1": 107, "symmetry": "B", "area_percent_of_strongest": 47, "kinetic_energy_and_motion": "Ta 93%"}, {"frequency_cm-1": 109, "symmetry": "A", "area_percent_of_strongest": "<1", "kinetic_energy_and_motion": "Ta 57%, Mo 27%, O 15%"}, {"frequency_cm-1": 116, "symmetry": "B", "area_percent_of_strongest": "<1", "kinetic_energy_and_motion": "Ta 62%, O 30%"}, {"frequency_cm-1": 124, "symmetry": "A", "area_percent_of_strongest": 2, "kinetic_energy_and_motion": "Ta 67%, O 32%"}, {"frequency_cm-1": 126, "symmetry": "B", "area_percent_of_strongest": "<1", "kinetic_energy_and_motion": "Ta 50%, O 35%"}, {"frequency_cm-1": 129, "symmetry": "A", "area_percent_of_strongest": 7, "kinetic_energy_and_motion": "O 63%, Ta 37%"}, {"frequency_cm-1": 138, "symmetry": "A", "area_percent_of_strongest": 2, "kinetic_energy_and_motion": "Ta 63%, O 37%"}, {"frequency_cm-1": 142, "symmetry": "B", "area_percent_of_strongest": "<1", "kinetic_energy_and_motion": "Ta 36%, Mo 34%, O 30%"}, {"frequency_cm-1": 146, "symmetry": "A", "area_percent_of_strongest": 6, "kinetic_energy_and_motion": "Ta 61%, O 38%"}, {"frequency_cm-1": 153, "symmetry": "B", "area_percent_of_strongest": "<1", "kinetic_energy_and_motion": "Ta 78%, O 20%"}, {"frequency_cm-1": 160, "symmetry": "B", "area_percent_of_strongest": "<1", "kinetic_energy_and_motion": "O 46%, Ta 31%, Mo 23%"}, {"frequency_cm-1": 165, "symmetry": "B", "area_percent_of_strongest": "<1", "kinetic_energy_and_motion": "O 54%, Ta 38%"}, {"frequency_cm-1": 169, "symmetry": "A", "area_percent_of_strongest": "<1", "kinetic_energy_and_motion": "O 86%"}, {"frequency_cm-1": 172, "symmetry": "A", "area_percent_of_strongest": 15, "kinetic_energy_and_motion": "Ta 65%, O 35%"}, {"frequency_cm-1": 176, "symmetry": "B", "area_percent_of_strongest": "<1", "kinetic_energy_and_motion": "Ta 72%, O 21%"}, {"frequency_cm-1": 186, "symmetry": "A", "area_percent_of_strongest": 5, "kinetic_energy_and_motion": "Ta 53%, O 47%"}, {"frequency_cm-1": 189, "symmetry": "A", "area_percent_of_strongest": 1, "kinetic_energy_and_motion": "O 96%"}, {"frequency_cm-1": 194, "symmetry": "A", "area_percent_of_strongest": 14, "kinetic_energy_and_motion": "Ta 70%, O 30%"}, {"frequency_cm-1": 194, "symmetry": "B", "area_percent_of_strongest": 4, "kinetic_energy_and_motion": "O 90%"}, {"frequency_cm-1": 197, "symmetry": "B", "area_percent_of_strongest": "<1", "kinetic_energy_and_motion": "O 53%, Ta 46%"}, {"frequency_cm-1": 202, "symmetry": "A", "area_percent_of_strongest": 2, "kinetic_energy_and_motion": "O 93%"}, {"frequency_cm-1": 202, "symmetry": "B", "area_percent_of_strongest": "<1", "kinetic_energy_and_motion": "Ta 62%, O 36%"}, {"frequency_cm-1": 208, "symmetry": "B", "area_percent_of_strongest": 4, "kinetic_energy_and_motion": "O 87%"}, {"frequency_cm-1": 212, "symmetry": "B", "area_percent_of_strongest": "<1", "kinetic_energy_and_motion": "O 96%"}, {"frequency_cm-1": 216, "symmetry": "A", "area_percent_of_strongest": 2, "kinetic_energy_and_motion": "O 54%, Ta 46%"}, {"frequency_cm-1": 223, "symmetry": "B", "area_percent_of_strongest": "<1", "kinetic_energy_and_motion": "O 78%, Ta 22%"}, {"frequency_cm-1": 224, "symmetry": "A", "area_percent_of_strongest": 1, "kinetic_energy_and_motion": "O 81%, Ta 19%"}, {"frequency_cm-1": 224, "symmetry": "B", "area_percent_of_strongest": 2, "kinetic_energy_and_motion": "O 70%, Ta 25%"}, {"frequency_cm-1": 230, "symmetry": "A", "area_percent_of_strongest": 5, "kinetic_energy_and_motion": "Ta 57%, O 43%"}, {"frequency_cm-1": 233, "symmetry": "A", "area_percent_of_strongest": 6, "kinetic_energy_and_motion": "O 67%, Ta 33%"}, {"frequency_cm-1": 234, "symmetry": "B", "area_percent_of_strongest": 1, "kinetic_energy_and_motion": "Ta 57%, O 42%"}, {"frequency_cm-1": 234, "symmetry": "A", "area_percent_of_strongest": 3, "kinetic_energy_and_motion": "Ta 64%, O 36%"}, {"frequency_cm-1": 238, "symmetry": "B", "area_percent_of_strongest": 1, "kinetic_energy_and_motion": "O 68%, Ta 30%"}, {"frequency_cm-1": 238, "symmetry": "A", "area_percent_of_strongest": "<1", "kinetic_energy_and_motion": "O 85%"}, {"frequency_cm-1": 242, "symmetry": "A", "area_percent_of_strongest": "<1", "kinetic_energy_and_motion": "O 91%"}, {"frequency_cm-1": 248, "symmetry": "B", "area_percent_of_strongest": 1, "kinetic_energy_and_motion": "O 74%, Ta 25%"}, {"frequency_cm-1": 250, "symmetry": "B", "area_percent_of_strongest": 7, "kinetic_energy_and_motion": "O 85%"}, {"frequency_cm-1": 251, "symmetry": "A", "area_percent_of_strongest": 11, "kinetic_energy_and_motion": "O 59%, Ta 40%"}, {"frequency_cm-1": 255, "symmetry": "B", "area_percent_of_strongest": 4, "kinetic_energy_and_motion": "O 81%, Ta 19%"}, {"frequency_cm-1": 256, "symmetry": "A", "area_percent_of_strongest": 15, "kinetic_energy_and_motion": "O 62%, Ta 38%"}, {"frequency_cm-1": 257, "symmetry": "B", "area_percent_of_strongest": 6, "kinetic_energy_and_motion": "O 86%"}, {"frequency_cm-1": 261, "symmetry": "B", "area_percent_of_strongest": 11, "kinetic_energy_and_motion": "O 90%"}, {"frequency_cm-1": 262, "symmetry": "A", "area_percent_of_strongest": 25, "kinetic_energy_and_motion": "O 77%, Ta 23%"}, {"frequency_cm-1": 263, "symmetry": "A", "area_percent_of_strongest": 6, "kinetic_energy_and_motion": "O 95%"}, {"frequency_cm-1": 265, "symmetry": "B", "area_percent_of_strongest": 7, "kinetic_energy_and_motion": "O 83%, Ta 16%"}, {"frequency_cm-1": 270, "symmetry": "B", "area_percent_of_strongest": 12, "kinetic_energy_and_motion": "O 88%"}, {"frequency_cm-1": 271, "symmetry": "A", "area_percent_of_strongest": 8, "kinetic_energy_and_motion": "O 92%"}, {"frequency_cm-1": 271, "symmetry": "B", "area_percent_of_strongest": 5, "kinetic_energy_and_motion": "O 82%"}, {"frequency_cm-1": 274, "symmetry": "A", "area_percent_of_strongest": 16, "kinetic_energy_and_motion": "O 91%"}, {"frequency_cm-1": 275, "symmetry": "A", "area_percent_of_strongest": 12, "kinetic_energy_and_motion": "O 90%"}, {"frequency_cm-1": 276, "symmetry": "B", "area_percent_of_strongest": 7, "kinetic_energy_and_motion": "O 83%, Ta 16%"}, {"frequency_cm-1": 281, "symmetry": "A", "area_percent_of_strongest": 2, "kinetic_energy_and_motion": "O 98%"}, {"frequency_cm-1": 281, "symmetry": "B", "area_percent_of_strongest": 4, "kinetic_energy_and_motion": "O 94%"}, {"frequency_cm-1": 281, "symmetry": "A", "area_percent_of_strongest": 4, "kinetic_energy_and_motion": "O 97%"}, {"frequency_cm-1": 287, "symmetry": "B", "area_percent_of_strongest": 2, "kinetic_energy_and_motion": "O 96%"}, {"frequency_cm-1": 290, "symmetry": "A", "area_percent_of_strongest": 2, "kinetic_energy_and_motion": "O 92%"}, {"frequency_cm-1": 293, "symmetry": "A", "area_percent_of_strongest": 2, "kinetic_energy_and_motion": "O 95%"}, {"frequency_cm-1": 294, "symmetry": "B", "area_percent_of_strongest": "<1", "kinetic_energy_and_motion": "O 95%"}, {"frequency_cm-1": 295, "symmetry": "B", "area_percent_of_strongest": "<1", "kinetic_energy_and_motion": "O 92%"}, {"frequency_cm-1": 304, "symmetry": "A", "area_percent_of_strongest": 2, "kinetic_energy_and_motion": "O 83%, Ta 16%"}, {"frequency_cm-1": 308, "symmetry": "A", "area_percent_of_strongest": 4, "kinetic_energy_and_motion": "O 91%"}, {"frequency_cm-1": 312, "symmetry": "B", "area_percent_of_strongest": "<1", "kinetic_energy_and_motion": "O 96%"}, {"frequency_cm-1": 315, "symmetry": "B", "area_percent_of_strongest": "<1", "kinetic_energy_and_motion": "O 96%"}, {"frequency_cm-1": 337, "symmetry": "B", "area_percent_of_strongest": "<1", "kinetic_energy_and_motion": "O 98%"}, {"frequency_cm-1": 340, "symmetry": "A", "area_percent_of_strongest": 8, "kinetic_energy_and_motion": "O 96%"}, {"frequency_cm-1": 343, "symmetry": "B", "area_percent_of_strongest": "<1", "kinetic_energy_and_motion": "O 95%"}, {"frequency_cm-1": 353, "symmetry": "A", "area_percent_of_strongest": 3, "kinetic_energy_and_motion": "O 96%"}, {"frequency_cm-1": 364, "symmetry": "B", "area_percent_of_strongest": "<1", "kinetic_energy_and_motion": "O 91%"}, {"frequency_cm-1": 366, "symmetry": "A", "area_percent_of_strongest": 22, "kinetic_energy_and_motion": "O 86%"}, {"frequency_cm-1": 380, "symmetry": "B", "area_percent_of_strongest": "<1", "kinetic_energy_and_motion": "O 96%"}, {"frequency_cm-1": 383, "symmetry": "B", "area_percent_of_strongest": "<1", "kinetic_energy_and_motion": "O 96%"}, {"frequency_cm-1": 384, "symmetry": "A", "area_percent_of_strongest": 1, "kinetic_energy_and_motion": "O 93%"}, {"frequency_cm-1": 398, "symmetry": "B", "area_percent_of_strongest": "<1", "kinetic_energy_and_motion": "O 95%"}, {"frequency_cm-1": 400, "symmetry": "A", "area_percent_of_strongest": 3, "kinetic_energy_and_motion": "O 90%"}, {"frequency_cm-1": 401, "symmetry": "A", "area_percent_of_strongest": 2, "kinetic_energy_and_motion": "O 89%"}, {"frequency_cm-1": 410, "symmetry": "A", "area_percent_of_strongest": 5, "kinetic_energy_and_motion": "O 93%"}, {"frequency_cm-1": 418, "symmetry": "B", "area_percent_of_strongest": "<1", "kinetic_energy_and_motion": "O 83%, Ta 17%"}, {"frequency_cm-1": 421, "symmetry": "A", "area_percent_of_strongest": 15, "kinetic_energy_and_motion": "O 94%"}, {"frequency_cm-1": 445, "symmetry": "A", "area_percent_of_strongest": 16, "kinetic_energy_and_motion": "O 83%, Ta 17%"}, {"frequency_cm-1": 448, "symmetry": "B", "area_percent_of_strongest": "<1", "kinetic_energy_and_motion": "O 84%, Ta 15%"}, {"frequency_cm-1": 452, "symmetry": "B", "area_percent_of_strongest": "<1", "kinetic_energy_and_motion": "O 82%, Ta 17%"}, {"frequency_cm-1": 468, "symmetry": "A", "area_percent_of_strongest": 1, "kinetic_energy_and_motion": "O 97%"}, {"frequency_cm-1": 469, "symmetry": "B", "area_percent_of_strongest": "<1", "kinetic_energy_and_motion": "O 94%"}, {"frequency_cm-1": 476, "symmetry": "B", "area_percent_of_strongest": "<1", "kinetic_energy_and_motion": "O 95%"}, {"frequency_cm-1": 477, "symmetry": "A", "area_percent_of_strongest": 10, "kinetic_energy_and_motion": "O 96%"}, {"frequency_cm-1": 483, "symmetry": "A", "area_percent_of_strongest": 5, "kinetic_energy_and_motion": "O 96%"}, {"frequency_cm-1": 511, "symmetry": "A", "area_percent_of_strongest": "<1", "kinetic_energy_and_motion": "O 96%; stretches Ta–O"}, {"frequency_cm-1": 515, "symmetry": "B", "area_percent_of_strongest": 2, "kinetic_energy_and_motion": "O 96%; stretches Ta–O"}, {"frequency_cm-1": 520, "symmetry": "B", "area_percent_of_strongest": 4, "kinetic_energy_and_motion": "O 96%; stretches Ta–O"}, {"frequency_cm-1": 525, "symmetry": "A", "area_percent_of_strongest": "<1", "kinetic_energy_and_motion": "O 97%; stretches Ta–O"}, {"frequency_cm-1": 527, "symmetry": "A", "area_percent_of_strongest": "<1", "kinetic_energy_and_motion": "O 97%; stretches Ta–O"}, {"frequency_cm-1": 535, "symmetry": "B", "area_percent_of_strongest": 5, "kinetic_energy_and_motion": "O 99%; stretches Ta–O"}, {"frequency_cm-1": 542, "symmetry": "A", "area_percent_of_strongest": "<1", "kinetic_energy_and_motion": "O 99%; stretches Ta–O"}, {"frequency_cm-1": 650, "symmetry": "A", "area_percent_of_strongest": "<1", "kinetic_energy_and_motion": "O 95%; stretches Ta–O"}, {"frequency_cm-1": 654, "symmetry": "A", "area_percent_of_strongest": "<1", "kinetic_energy_and_motion": "O 99%; stretches Ta–O"}, {"frequency_cm-1": 657, "symmetry": "B", "area_percent_of_strongest": "<1", "kinetic_energy_and_motion": "O 99%; stretches Ta–O"}, {"frequency_cm-1": 661, "symmetry": "B", "area_percent_of_strongest": 51, "kinetic_energy_and_motion": "O 99%; stretches Ta–O"}, {"frequency_cm-1": 662, "symmetry": "B", "area_percent_of_strongest": 3, "kinetic_energy_and_motion": "O 97%; stretches Ta–O"}, {"frequency_cm-1": 664, "symmetry": "A", "area_percent_of_strongest": "<1", "kinetic_energy_and_motion": "O 99%; stretches Ta–O"}, {"frequency_cm-1": 668, "symmetry": "B", "area_percent_of_strongest": 71, "kinetic_energy_and_motion": "O 99%; stretches Ta–O"}, {"frequency_cm-1": 697, "symmetry": "B", "area_percent_of_strongest": "<1", "kinetic_energy_and_motion": "O 94%; stretches Ta–O"}, {"frequency_cm-1": 711, "symmetry": "A", "area_percent_of_strongest": 1, "kinetic_energy_and_motion": "O 94%; stretches Ta–O"}, {"frequency_cm-1": 732, "symmetry": "B", "area_percent_of_strongest": "<1", "kinetic_energy_and_motion": "O 95%; stretches Ta–O"}, {"frequency_cm-1": 749, "symmetry": "A", "area_percent_of_strongest": 4, "kinetic_energy_and_motion": "O 93%; stretches Ta–O"}, {"frequency_cm-1": 759, "symmetry": "B", "area_percent_of_strongest": 1, "kinetic_energy_and_motion": "O 92%; stretches Ta–O"}, {"frequency_cm-1": 770, "symmetry": "A", "area_percent_of_strongest": 14, "kinetic_energy_and_motion": "O 90%; stretches Ta–O"}, {"frequency_cm-1": 775, "symmetry": "B", "area_percent_of_strongest": 2, "kinetic_energy_and_motion": "O 91%; stretches Ta–O"}, {"frequency_cm-1": 849, "symmetry": "B", "area_percent_of_strongest": "<1", "kinetic_energy_and_motion": "O 90%; stretches Ta–O"}, {"frequency_cm-1": 860, "symmetry": "B", "area_percent_of_strongest": 1, "kinetic_energy_and_motion": "O 87%; stretches Ta–O and Mo–O"}, {"frequency_cm-1": 884, "symmetry": "A", "area_percent_of_strongest": 16, "kinetic_energy_and_motion": "O 94%; stretches Ta–O"}, {"frequency_cm-1": 927, "symmetry": "A", "area_percent_of_strongest": 100, "kinetic_energy_and_motion": "O 98%; stretches Ta–O"}, {"frequency_cm-1": 950, "symmetry": "B", "area_percent_of_strongest": "<1", "kinetic_energy_and_motion": "O 97%; stretches Ta–O"}, {"frequency_cm-1": 957, "symmetry": "A", "area_percent_of_strongest": 11, "kinetic_energy_and_motion": "O 100%; stretches Mo–O and Ta–O"}, {"frequency_cm-1": 1000, "symmetry": "A", "area_percent_of_strongest": 35, "kinetic_energy_and_motion": "O 95%; stretches Ta–O"}, {"frequency_cm-1": 1007, "symmetry": "B", "area_percent_of_strongest": "<1", "kinetic_energy_and_motion": "O 93%; stretches Ta–O"}, {"frequency_cm-1": 1015, "symmetry": "B", "area_percent_of_strongest": "<1", "kinetic_energy_and_motion": "O 95%; stretches Ta–O"}, {"frequency_cm-1": 1017, "symmetry": "A", "area_percent_of_strongest": 51, "kinetic_energy_and_motion": "O 96%; stretches Ta–O"}, {"frequency_cm-1": 1026, "symmetry": "A", "area_percent_of_strongest": 16, "kinetic_energy_and_motion": "O 97%; stretches Ta–O"}, {"frequency_cm-1": 1039, "symmetry": "B", "area_percent_of_strongest": "<1", "kinetic_energy_and_motion": "O 97%; stretches Ta–O"}], "optical_modes_by_where_symmetry_allows_them": {"Raman and infrared": "67A + 68B"}, "mean_electronic_permittivity": 4.54}, "ground_state": {"method": "r²SCAN", "program": "dft", "energy_above_hull_meV_per_atom": 0, "magnetic_order": "none"}, "notes_on_the_results": {"notes": ["Its lines under 50 cm⁻¹ aren't counted among the strongest, in the shares or in the efficiencies. They lie close to the laser's own line, and their areas go nearly as the inverse square of an unsure frequency. As calculated, and in percent of the strongest line above 50 cm⁻¹, those areas are under 1 at 36 and 54 at 42 cm⁻¹.", "The line at 668 cm⁻¹ is 71% as strong as the strongest, so the calculation's error could make them change places.", "In the vibration at 927 cm⁻¹, with the largest move of an atom taken as 0.1 Å, the first-order changes of length include +0.03 to +0.09 Å for Mo–O (1.76 to 1.77 Å long) and −0.10 to +0.10 Å for Ta–O (1.79 to 2.14 Å long, and changing most at 1.86).", "For the three strongest lines above 50 cm⁻¹, the sites with at least 15% of the kinetic energy are: O14 (32%), O4 (23%) and O3 (21%) in the A line at 927 cm⁻¹; O5 (33%), O8 (32%) and O16 (31%) in the B line at 668 cm⁻¹; O2 (32%), O12 (20%), O15 (20%) and O9 (18%) in the A line at 1017 cm⁻¹. An element's sites are numbered in the structure's order."]}, "run_times": {"this_property": ["r²SCAN DFPT Γ-point phonons, permittivity and Born charges with their ground state (46 atoms, 24 k-points, further k-points of its own for the field's response): 5.3 min on 16 vCPUs (AMD EPYC).", "r²SCAN DFPT Raman tensors and χ⁽²⁾ with their ground state (46 atoms, 16 k-points, 128-point k-mesh for the density and further k-points of its own for the field's response): 17 min on 16 vCPUs (AMD EPYC).", "Together these used 5.9 vCPU-hours."]}}